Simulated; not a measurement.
{"compound": "Gd(C12H22NO2)3", "formula": "C36H66GdN3O6", "g_per_mol": 794.2, "ligands_with_charges_guessed_from_their_bond_lengths": {"C12H22NO2": "CCC(C=C([O-])C(C)(C)C)=NCCOC, bound 1 by 1 N and 1 O, 2 by 1 N and 2 O in the start"}, "crystal": "This packing is hypothetical. The start is the measured structure of Nd(C12H22NO2)3 (at 153 K, Nikki L. Edleman et al., 2002, doi:10.1021/ic020299h; COD 4318575), with its Nd replaced by Gd. A real crystal of the compound, if there is one, may pack or join in another way, which would probably make it less volatile. As it's used here, it's in P-1 and is made of molecules, with 2 C36H66GdN3O6 in a primitive cell.", "method": "Plane-wave PAW DFT in VASP 6.6.1, at 520 eV, without spin–orbit coupling. rev-vdW-DF2 relaxed the crystal, with its cell and in its starting symmetry unless a mode at Γ proved clearly unstable, and the free molecule. r²SCAN-D4, r²SCAN+rVV10 and, in all but the dearest crystals, PBE0-D4 are single points on those structures. The compound is taken to stay this crystal and to evaporate whole: melting, other crystal forms, the loss of a ligand and decomposition weren't calculated, so a value doesn't show that it can be sublimed. Each molecule is in a cube that keeps it over 9 Å from its images, with a dipole correction. The crystal's k-mesh is 2×2×1 for its energies, in a primitive cell of 11.5×12.5×14.4 Å, and repeats over at least 10.5 Å for its relaxation. PBE0's exact exchange is cut off at 7 Å in both phases. No larger or smaller molecule was tried in the vapour. Every method shares rev-vdW-DF2's harmonic vibrations. The crystal has no thermal expansion or disorder, which overstates the entropy of sublimation and the pressure. The gas is ideal, with one conformer and any mirror image. Above its melting point the real pressure is the liquid's, which is lower. The vibrations come from finite differences, of 0.007 Å in the gas and 0.007 Å in the crystal, in a cell of 224 atoms at one k-point, with Phonopy and no dipole–dipole correction. Imaginary modes count as real, and none as under 8 cm⁻¹. By our own approximation, each group that can turn has a weak further spring, so that its entropy tends to a free rotor's and doesn't grow without limit.", "known_errors": ["In a check against measurements, rev-vdW-DF2 met our marks for enthalpies and temperatures, but missed our mark for changes between like compounds. They're mostly halides, carbonyls, cyclopentadienyls and β-diketonates, with no amide or alkoxide. Some vibrations, single points and gases' shapes were redone after its first scores.", "On 69 measured crystals the enthalpy's mean error was 13% in rev-vdW-DF2, 13% in r²SCAN-D4, 19% in r²SCAN+rVV10 and 11% in PBE0-D4, with biases of +8%, +3%, +17% and +3%. Part of that is the measurements', as two of one compound differ by 13% on average, in the 39 that have several. In rev-vdW-DF2 the change between 92 like pairs was off by 14 kJ/mol (81% of its mean size), with the right sign in 40 of the 53 changes of 10 kJ/mol or more.", "On 29, the kelvins at which a measured pressure is reached were off by 8%, 12%, 8% and 12%, in that order of methods, and the pressures by a mean 1.0, 1.6, 1.0 and 1.7 powers of ten. For the 16 metal-organics, hypothetical packings included, log10 of the calculated pressure over the measured one averaged +1.2, +1.9, +0.1 and +2.4, and 9 M(acac)3's entropies of sublimation were 12 to 20% too high, which r²SCAN+rVV10's high enthalpies offset.", "Hypothetical packings were off by 24% in 25 enthalpies and 15% in 6 temperatures, in rev-vdW-DF2. The worst temperature, ZrBr4's, was off by -44%.", "A second DFT program, our DFT code, repeated 44 early crystals' static energies on the same structures. It differed by a mean 1.5% in r²SCAN+rVV10, but was always lower in rev-vdW-DF2: by 4 to 7% for compounds with carbon, and by up to 18% for halides.", "In small crystals, 680 eV (six tested) or finer grids (five) moved the static energies by 0.6% at most. Another 3 Å on the least vacuum and the mesh's least repeat (eleven) moved them by up to 0.3%, or 2% in SbI3. A larger cell for the vibrations moved six crystals' entropies by up to 1.6%, and their lowest optical modes by up to 7%, but in 39 whose first cell had forces of over 0.04 eV/Å it moved the entropy by up to 6%, and in 17 of those a low mode by 10 to 58%. ", "For a random 30 early molecules of over 35 atoms, a longer search of the gas's shapes, from another seed, gained at most 0.6 kJ/mol (0.3% of the static energy). "], "spin": {"net_unpaired_electrons": "0", "about": "No other spin of the crystal's own molecule was calculated. The 4f shell of Gd is held in the core, and isn't counted."}, "sublimation": [{"change": "Gd(C12H22NO2)3, crystal → Gd(C12H22NO2)3, gas", "static_energy_kJ_per_mol": {"rev-vdW-DF2": 184.8, "r²SCAN-D4": 159.3, "r²SCAN+rVV10": 192.4, "PBE0-D4": 146.4, "range": "46.0 kJ/mol, 27% of their mean size"}, "enthalpy_at_298_K_kJ_per_mol": {"rev-vdW-DF2": 183.7, "r²SCAN-D4": 158.2, "r²SCAN+rVV10": 191.3, "PBE0-D4": 145.3, "range": "46.0 kJ/mol, 27% of their mean size"}, "entropy_at_298_K_and_1_bar_J_per_mol_K": 280, "zero_point_change_kJ_per_mol": -0.8}], "vapour_pressure_over_the_crystal": {"°C": [25, 225, 275, 325], "log10_Pa": {"r²SCAN-D4": [-8.1, 2.9, 4.4, 5.6], "r²SCAN+rVV10": [-13.9, -0.5, 1.3, 2.7], "PBE0-D4": [-5.8, 4.3, 5.6, 6.8]}, "K_at_which_it_is_133_Pa_(1_Torr)": {"rev-vdW-DF2": 553, "r²SCAN-D4": 475, "r²SCAN+rVV10": 576, "PBE0-D4": 435, "range": "141 K, 28% of their mean size"}}, "parts_of_the_first_static_energy_kJ_per_mol": {"parting_the_rigid_molecules_in_rev-vdW-DF2": 200.2, "their_relaxing_in_the_gas_in_rev-vdW-DF2": -15.4, "the_D4_term_of_r²SCAN-D4": 121.5, "the_D4_term_of_PBE0-D4": 186.3}, "in_rev-vdW-DF2": {"mean_bonds_Å": {"relaxed_crystal": {"Gd–O": 2.435, "Gd–N": 2.521}, "gas": {"Gd–O": 2.445, "Gd–N": 2.519}}, "crystal": {"density_g_per_cm3": 1.352, "short_contacts_between_molecules_Å": {"H···H": 1.89, "C···H": 2.68, "C···C": 3.43, "Gd···C": 4.07}, "lowest_optical_modes_at_Γ_cm-1": "25 26 29 30 35 37 40 43 45 46 49 50", "space_group": "P-1", "hall_symbol": "-P 1", "cell_Å_and_degrees": [11.505, 12.464, 14.4, 98.133, 97.95, 103.965], "fractional_sites": "Gd 0.7774 0.7086 0.7432; O 0.1387 0.0495 0.8152; O 0.8927 0.5939 0.7853; O 0.6267 0.5596 0.7558; O 0.7569 0.8410 0.6512; O 0.9463 0.7326 0.6239; O 0.7613 0.7234 0.9231; N 0.9733 0.8316 0.8426; N 0.7243 0.5767 0.5885; N 0.6243 0.8107 0.8019; C 0.0909 0.6979 0.8630; C 0.6432 0.4060 0.6464; C 0.6407 0.9596 0.7089; C 0.0709 0.8072 0.8841; C 0.6881 0.4660 0.5753; C 0.5932 0.9001 0.7793; C 0.0059 0.6000 0.8140; C 0.6135 0.4530 0.7302; C 0.7137 0.9271 0.6473; C 0.1922 0.1142 0.7508; C 0.0758 0.7730 0.6430; C 0.8468 0.7075 0.9984; C 0.1898 0.8498 0.0539; C 0.5657 0.3715 0.4120; C 0.3685 0.8862 0.7638; C 0.1749 0.4975 0.8231; C 0.0043 0.4457 0.6836; C 0.9626 0.4027 0.8421; C 0.6266 0.4296 0.9006; C 0.5555 0.2564 0.7747; C 0.4241 0.3892 0.7932; C 0.8657 0.9891 0.5413; C 0.6417 0.9223 0.4765; C 0.7313 0.1113 0.5823; C 0.0087 0.0152 0.7900; C 0.1723 0.8900 0.9582; C 0.6862 0.3917 0.4813; C 0.4964 0.9461 0.8211; C 0.9569 0.9447 0.8602; C 0.7658 0.6317 0.5115; C 0.5671 0.7531 0.8721; C 0.9040 0.6686 0.5292; C 0.6634 0.7597 0.9577; C 0.0397 0.4881 0.7922; C 0.5558 0.3802 0.7984; C 0.7391 0.9891 0.5635; H 0.1817 0.6919 0.8911; H 0.6254 0.3149 0.6294; H 0.6094 0.0339 0.6998; H 0.2914 0.1367 0.7741; H 0.1618 0.1924 0.7513; H 0.1685 0.0660 0.6770; H 0.1067 0.8241 0.5896; H 0.1187 0.7024 0.6403; H 0.1022 0.8246 0.7144; H 0.8908 0.7881 0.0478; H 0.9150 0.6748 0.9659; H 0.7998 0.6463 0.0385; H 0.2589 0.9139 0.1073; H 0.2183 0.7713 0.0471; H 0.1045 0.8335 0.0825; H 0.5653 0.3187 0.3438; H 0.5480 0.4508 0.3967; H 0.4885 0.3283 0.4425; H 0.3003 0.9272 0.7874; H 0.3405 0.7972 0.7714; H 0.3670 0.8881 0.6873; H 0.1922 0.4148 0.8030; H 0.2050 0.5243 0.9009; H 0.2324 0.5574 0.7876; H 0.0192 0.3615 0.6659; H 0.0606 0.5026 0.6451; H 0.9079 0.4403 0.6588; H 0.9812 0.3198 0.8252; H 0.8651 0.3930 0.8173; H 0.9832 0.4298 0.9203; H 0.5849 0.3809 0.9516; H 0.6255 0.5177 0.9206; H 0.7224 0.4270 0.9066; H 0.5171 0.2118 0.8291; H 0.6484 0.2466 0.7753; H 0.4995 0.2145 0.7047; H 0.3797 0.3442 0.8449; H 0.3699 0.3528 0.7213; H 0.4228 0.4778 0.8097; H 0.8806 0.9047 0.5367; H 0.9379 0.0475 0.5966; H 0.8757 0.0176 0.4731; H 0.5495 0.9175 0.4917; H 0.6495 0.8357 0.4578; H 0.6524 0.9635 0.4140; H 0.7935 0.1599 0.6481; H 0.6387 0.1174 0.5884; H 0.7575 0.1523 0.5225; H 0.9805 0.9652 0.7170; H 0.9729 0.0906 0.7915; H 0.2576 0.8996 0.9293; H 0.1573 0.9742 0.9690; H 0.7637 0.4280 0.4479; H 0.6981 0.3104 0.4967; H 0.4999 0.9405 0.8972; H 0.5160 0.0362 0.8178; H 0.8580 0.9378 0.8500; H 0.9955 0.9914 0.9334; H 0.7319 0.7073 0.5123; H 0.7330 0.5797 0.4395; H 0.5277 0.6638 0.8391; H 0.4940 0.7857 0.8978; H 0.9424 0.5948 0.5223; H 0.9371 0.7212 0.4772; H 0.6991 0.8465 0.9992; H 0.6252 0.7038 0.0058"}, "gas": {"Gd(C12H22NO2)3": {"search": "The learned potential OrbMol-v2 relaxed 40 shaken starts, with any groups turned, and no other isomer tried. DFT relaxed the shape that it has in the crystal's start, and the potential's lowest. They ended within 0.3 kJ/mol.", "ligand_atoms_at_bonding_distance": "Gd has 3 N and 5 O", "dipole_D": 2.16, "symmetry_within_0.3_Å": {"symmetry_number": 1, "is_chiral": true}, "lowest_modes_cm-1": "22 25 27 32 34 36 43 47 50 54 63 66", "structure_Å": "Gd -0.013 0.247 -0.010; O 3.510 -3.194 -0.524; O -1.369 -1.099 1.187; O -1.354 1.960 0.617; O 1.116 0.510 -1.975; O -0.303 -2.016 -1.612; O 0.581 0.857 2.486; N 1.456 -1.566 0.978; N -1.973 0.232 -1.523; N 1.748 2.063 0.293; C -0.224 -3.014 1.966; C -3.536 1.323 -0.034; C 3.092 1.771 -1.705; C 1.130 -2.628 1.691; C -3.207 0.555 -1.193; C 2.813 2.357 -0.431; C -1.378 -2.278 1.713; C -2.639 2.023 0.762; C 2.221 0.984 -2.448; C 3.902 -3.745 -1.773; C 0.119 -3.372 -1.448; C 0.391 0.059 3.655; C 2.539 -3.100 3.751; C -4.695 1.282 -3.112; C 3.395 4.824 -0.501; C -2.783 -4.172 2.752; C -3.595 -2.866 0.771; C -3.431 -1.762 3.017; C -2.459 2.525 3.193; C -4.641 2.991 2.062; C -2.641 4.394 1.518; C 2.228 -0.797 -4.225; C 1.455 1.543 -4.731; C 3.890 1.060 -4.410; C 3.380 -1.770 -0.582; C 2.169 -3.545 2.328; C -4.407 0.198 -2.062; C 3.819 3.427 -0.020; C 2.869 -1.247 0.754; C -1.713 -0.466 -2.776; C 1.458 2.840 1.495; C -1.408 -1.931 -2.521; C 1.476 1.947 2.720; C -2.781 -2.797 2.079; C -3.120 2.974 1.875; C 2.476 0.696 -3.942; H -0.339 -3.974 2.467; H -4.599 1.451 0.159; H 4.017 2.096 -2.177; H 4.002 -4.829 -1.633; H 4.872 -3.330 -2.109; H 3.145 -3.546 -2.556; H 0.384 -3.804 -2.433; H -0.684 -3.979 -0.991; H 0.996 -3.371 -0.794; H 1.355 -0.353 4.003; H -0.283 -0.760 3.387; H -0.056 0.671 4.460; H 3.240 -3.812 4.212; H 1.644 -3.038 4.390; H 3.018 -2.108 3.750; H -5.581 1.025 -3.714; H -3.844 1.417 -3.796; H -4.880 2.250 -2.622; H 4.142 5.582 -0.221; H 2.427 5.122 -0.071; H 3.286 4.834 -1.596; H -3.820 -4.474 2.972; H -2.229 -4.161 3.705; H -2.341 -4.945 2.103; H -4.637 -3.155 0.987; H -3.169 -3.615 0.082; H -3.593 -1.886 0.272; H -4.466 -2.061 3.253; H -3.448 -0.772 2.538; H -2.874 -1.685 3.966; H -2.725 3.220 4.007; H -1.367 2.499 3.084; H -2.796 1.514 3.477; H -4.901 3.673 2.888; H -5.029 1.992 2.318; H -5.160 3.346 1.159; H -2.905 5.098 2.324; H -3.113 4.744 0.586; H -1.551 4.414 1.377; H 1.263 -1.120 -3.807; H 3.021 -1.416 -3.776; H 2.230 -0.981 -5.312; H 1.614 2.618 -4.546; H 0.425 1.295 -4.435; H 1.563 1.358 -5.812; H 4.658 0.526 -3.828; H 4.083 2.141 -4.334; H 4.011 0.777 -5.468; H 2.673 -1.489 -1.386; H 4.365 -1.312 -0.812; H 1.739 -4.559 2.373; H 3.066 -3.616 1.701; H -4.268 -0.779 -2.551; H -5.283 0.092 -1.403; H 3.975 3.430 1.070; H 4.790 3.171 -0.470; H 2.967 -0.147 0.717; H 3.538 -1.598 1.560; H -0.821 -0.009 -3.232; H -2.533 -0.406 -3.511; H 0.438 3.247 1.387; H 2.141 3.684 1.677; H -2.284 -2.450 -2.081; H -1.140 -2.437 -3.471; H 2.494 1.549 2.915; H 1.146 2.513 3.615"}}}, "run_times": ["r²SCAN single point on a molecule, to choose its spin, in VASP (112 atoms): 136 s on 32 vCPUs (AMD EPYC).", "rev-vdW-DF2 relaxation of a crystal and its cell in VASP (224 atoms): 842 s on 32 vCPUs (AMD EPYC).", "rev-vdW-DF2 force constants of a crystal by finite differences in VASP, 14 runs (224 atoms): 2,389 to 3,944 s each on 32 vCPUs (AMD EPYC, Intel Xeon).", "phonons and free energies from the force constants, in Phonopy (224 atoms): 11 s on 4 vCPUs (AMD EPYC).", "single points on a crystal, up to r²SCAN+rVV10, in VASP (224 atoms): 694 s on 32 vCPUs (Intel Xeon).", "single points on a crystal, up to PBE0, in VASP (224 atoms): 6,828 s on 32 vCPUs (Intel Xeon).", "rev-vdW-DF2 single point on a molecule in its crystal's shape, in VASP (112 atoms): 333 s on 32 vCPUs (AMD EPYC).", "a search of a molecule's shapes, with the learned potential OrbMol-v2 (112 atoms): 920 s on 8 vCPUs (AMD EPYC).", "rev-vdW-DF2 relaxation of a molecule in VASP, 2 runs (112 atoms): 1,428 to 2,934 s each on 32 vCPUs (AMD EPYC).", "rev-vdW-DF2 force constants of a molecule by finite differences in VASP, 42 runs (112 atoms): 1,241 to 4,685 s each on 32 vCPUs (AMD EPYC, Intel Xeon).", "single points on a molecule, up to r²SCAN+rVV10, in VASP (112 atoms): 903 s on 32 vCPUs (AMD EPYC).", "single points on a molecule, up to PBE0, in VASP (112 atoms): 873 s on 32 vCPUs (Intel Xeon)."]}